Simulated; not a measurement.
{"formula": "Li4Be3(PO4)3Br", "space_group": "P-43n", "property": "lattice thermal conductivity", "of": {"temperature_K": 300}, "method": {"name": "the phonons' Boltzmann equation with three-phonon, four-phonon and isotope scattering, and wave-like tunnelling between branches, on forces from r²SCAN", "program": "The DFT code, phono3py 4.13 and FourPhonon 1.3, with our own scripts for the force constants", "known_error": "In our test of r²SCAN near 300 K on 44 crystals that are bonded in three dimensions, it lay typically 13% above single crystals' measured values and 50% above polycrystals', and one in ten was off by a factor of 2."}, "notes": ["The conductivity is a mean over directions, for the perfect lattice as it is at 0 K, whether or not that survives to this temperature.", "The force constants were fitted to the forces in 32 randomly displaced supercells, with Born charges found by perturbation theory with r²SCAN.", "The strongest bonds set the cubic forces' share, which says little of a loosely held atom.", "The carriers' medians are weighted by the heat that each mode carries, and that of the free path needn't be the product of the other two. These medians follow whichever modes still carry the heat, so more scattering can raise them.", "Branches are counted from the lowest at each wavevector.", "The phonons' mesh has 125 wavevectors, and a listed mode's share of the heat is that of all its equivalent wavevectors together. The modes nearest Γ also stand for the longer waves that the mesh misses, so their shares, and those of the lowest frequencies, depend on the mesh.", "Tunnelling between branches is in the conductivity, and is left out of the shares of the heat and of the medians.", "The crystal is taken as perfectly ordered, and any mixing of its elements on one kind of site, as in a solid solution, would usually lower the conductivity, and greatly if their masses differ widely.", "Wavevectors q are in the reciprocal axes of the conventional cell.", "The remaining notes are on the crystal's structure and ground state.", "The gap in r²SCAN is typically 20 to 30% too narrow, by our tests."], "structure": {"cell": {"a": 8.07}, "sites": [["Li", "8e", 0.1828, 0.1828, 0.1828], ["Be", "6c", 0.25, 0.5, 0], ["P", "6d", 0.25, 0, 0.5], ["O", "24i", 0.0814, 0.3639, 0.6444], ["Br", "2a", 0, 0, 0]], "relaxed_in": "r²SCAN", "starting_structure": "a calculated one from the Materials Project"}, "values": {"conductivity_W_per_m_K": 10, "isotopically_pure_conductivity_W_per_m_K": 10, "conductivity_in_100_nm_grains_W_per_m_K": 5.3, "frequency_below_which_heat_is_carried_in_100_nm_grains_cm-1": {"50%": 119, "90%": 262}, "percent_of_heat_by_the_lowest_three_branches_in_100_nm_grains": 35, "lattice_thermal_diffusivity_mm2_per_s": 4.6, "isochoric_heat_capacity_MJ_per_m3_K": 2.22, "heat_carriers": {"median_free_path_nm": 130, "median_speed_km_per_s": 3.5, "median_lifetime_ps": 24, "percent_of_heat_capacity_that_carries_half_the_heat": 0.47}, "frequency_below_which_heat_is_carried_cm-1": {"50%": 55, "90%": 197}, "percent_of_heat_by_frequency_cm-1": {"0 to 50": 44, "50 to 100": 22, "100 to 150": 17, "150 to 200": 8, "200 to 250": 4, "250 to 300": 2, "over 300": 4}, "percent_of_heat_by_branch": {"1": 31, "2": 25, "3": 7, "4": 2, "5": 0, "6": 0, "7 to 138": 35}, "modes_that_carry_the_most_heat": [{"branch": 1, "at": "q = (1/5, 0, 0)", "equivalent_wavevectors": 6, "frequency_cm-1": 36, "speed_km_per_s": 4.1, "lifetime_ps": 100, "percent_of_heat": 13.0}, {"branch": 2, "at": "q = (1/5, 0, 0)", "equivalent_wavevectors": 6, "frequency_cm-1": 36, "speed_km_per_s": 4.1, "lifetime_ps": 100, "percent_of_heat": 13.0}, {"branch": 1, "at": "q = (1/5, 1/5, 0)", "equivalent_wavevectors": 12, "frequency_cm-1": 43, "speed_km_per_s": 3.5, "lifetime_ps": 76, "percent_of_heat": 11.5}, {"branch": 3, "at": "q = (1/5, 0, 0)", "equivalent_wavevectors": 6, "frequency_cm-1": 56, "speed_km_per_s": 6.3, "lifetime_ps": 23, "percent_of_heat": 6.4}, {"branch": 2, "at": "q = (1/5, 1/5, 0)", "equivalent_wavevectors": 12, "frequency_cm-1": 49, "speed_km_per_s": 3.4, "lifetime_ps": 41, "percent_of_heat": 6.1}, {"branch": 11, "at": "q = (2/5, 1/5, 0)", "equivalent_wavevectors": 24, "frequency_cm-1": 133, "speed_km_per_s": 5.4, "lifetime_ps": 7.3, "percent_of_heat": 3.9}, {"branch": 1, "at": "q = (1/5, 1/5, 1/5)", "equivalent_wavevectors": 8, "frequency_cm-1": 54, "speed_km_per_s": 3.3, "lifetime_ps": 40, "percent_of_heat": 3.2}, {"branch": 2, "at": "q = (1/5, 1/5, 1/5)", "equivalent_wavevectors": 8, "frequency_cm-1": 54, "speed_km_per_s": 3.3, "lifetime_ps": 40, "percent_of_heat": 3.2}], "heat_capacity_weighted_anharmonic_linewidth_percent_of_frequency": 1.0, "cubic_forces_at_classical_thermal_displacements_percent_of_harmonic": 14, "four_phonon_percent_of_heat_carrying_phonons_scattering": 6, "tunnelling_percent_of_conductivity": 6}, "ground_state": {"method": "r²SCAN", "program": "dft", "energy_above_hull_meV_per_atom": 0, "magnetic_order": "none"}, "notes_on_the_results": {"notes": ["The conductivity would be 6% higher without four-phonon scattering, and unchanged in the relaxation-time approximation.", "Our own correction for the longest sound waves, which phono3py's mesh samples poorly, gives 20% of the conductivity.", "The grains' walls are taken to scatter every phonon. The conductivity in grains includes 0.57 W/(m K) of tunnelling, which was calculated again with the walls' scattering added to the modes' widths.", "Tunnelling isn't calculated again for the mean values without four-phonon scattering and with one isotope of each element, but is held at 0.58 W/(m K).", "By the fitted force constants, the lowest optical mode at Γ is 77 cm⁻¹, with 95% of its kinetic energy on Br; and the lowest mode of the waves that double the cell, at M, is 68 cm⁻¹, with 79% of its kinetic energy on Br and 11% on O. A mode can be low because its atoms are heavy, so these shares needn't show which atom is held most loosely.", "A separate calculation of its harmonic spectrum, by frozen waves, found no imaginary mode at its own wavevectors."]}, "run_times": {"this_property": ["Drawing of randomly displaced supercells: 4 s on 4 vCPUs (AMD EPYC).", "r²SCAN single point, 36 runs: from 11 s (138 atoms, 4 k-points) to 37 s (230 atoms, 4 k-points) on 16 vCPUs (AMD EPYC), summing to 12 min.", "r²SCAN DFPT permittivity and Born charges with their ground state (46 atoms, 3×3×3 k-mesh, further k-points of its own for the field's response): 20 s on 16 vCPUs (AMD EPYC).", "phono3py and FourPhonon, phonon Boltzmann transport with three-phonon scattering and randomly sampled four-phonon processes, after a fit of force constants to given forces (46 atoms, 125 three-phonon q-points): 2.7 min on 16 vCPUs (AMD EPYC).", "Together these used 3.9 vCPU-hours."]}}